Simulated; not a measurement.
{"formula": "ScZrMn4", "space_group": "F-43m", "property": "magnetocrystalline anisotropy and orbital moments", "method": {"name": "r²SCAN with spin–orbit coupling, in the projected form, by second variation, summed by tetrahedra, without the spins' canting", "program": "dft", "known_error": "On 20 ferromagnetic metals in our tests, given their measured structures and orders, it had the measured easy direction for 16 and the anisotropy constant within a factor of two for 10, but another order can reverse its sign. r²SCAN has no unique form for spins that can tilt. On 60 random magnets with small cells, in the DFT code but with smearing, older PAW data and coarser k-meshes, the spin–orbit part in its multicollinear form, which we trust less, differed from the projected form's by a median of 21%, and had the other sign for 6."}, "notes": ["The anisotropy is for 0 K, and includes the dipolar energy. We haven't tested the orbital moments against measurements.", "The remaining notes are on the crystal's structure and ground state.", "r²SCAN can give a metal moments that are too large, or that the real one lacks, and can choose the wrong order.", "r²SCAN's large moments on Mn made several metals' volumes over 5% too large in our tests."], "caution": "The crystal's structure or ground state is in some doubt; see the notes after the results.", "values": {"anisotropy_constant_MJ_per_m3": -0.7, "anisotropy_energy_meV_per_magnetic_atom": -0.11, "easy_plane_at_right_angles_to": "a", "direction_is_clear_of_the_k_point_error": true, "orbital_moments_μB": {"spins along a": {"Mn": 0.006}, "spins along b": {"Mn": 0.006}}}, "structure": {"cell": {"a": 7.333}, "sites": [["Sc", "4a", 0, 0, 0], ["Zr", "4c", 0.25, 0.25, 0.25], ["Mn", "16e", 0.6251, 0.6251, 0.6251]], "relaxed_in": "r²SCAN", "starting_structure": "a calculated one from the Alexandria database"}, "ground_state": {"method": "r²SCAN", "program": "dft", "energy_above_hull_meV_per_atom": 30, "magnetic_order": "antiferromagnetic"}, "notes_on_the_results": {"notes": ["In the calculated order, spins are opposed in 2/3 of the Mn–Mn pairs at 2.59 Å. The real crystal's pattern can be another.", "Spin–orbit coupling is added to the collinear state by second variation. In r²SCAN the spin moments within atomic spheres are Mn ±3.22 μB.", "The spins lie in the plane at right angles to a. Along a they cost 0.108 meV per magnetic atom more, so K = −0.70 MJ/m³, to within about 0.03 from the k-points and how they are summed. The order has less symmetry than the crystal, and these directions are for one of its domains.", "In meV per magnetic atom, the energy along b less that along a is made of −0.033 from spin–orbit coupling in second variation with smearing, −0.001 from removing the smearing and −0.074 from the dipolar fields between the atoms (without a sample's shape). Half the change in each element's spin–orbit energy is Sc −0.003, Zr +0.009, Mn −0.039. That splits what two elements cause together equally between them, and would add up to the first part if second order were exact.", "Orbital moments are means over a site's atoms, projected on orthogonalised (Löwdin) atomic orbitals, in second variation, and positive where parallel to the atom's spin.", "The dipolar part is summed over the spin density of the run without spin–orbit coupling. It leaves out each atom's field on itself, taking an atom to be all the points that lie nearest to it. With touching spheres as the atoms, it would be −0.073 meV per magnetic atom, in place of −0.074.", "In its projected form, r²SCAN sees the spin density only along the direction that is being tested, so a tilt of the spins away from that direction has no exchange field. Symmetry lets the spins cant when they lie along some of these directions. The projected form leaves out the energy of that canting, which can exceed the whole anisotropy, and reverse its sign.", "The finest k-mesh has 2,744 points. The directions' energies are summed on it by tetrahedra, which have no smearing but converge more slowly with the k-mesh. The density, the spin and orbital moments and the elements' shares have a Gaussian smearing of 0.1 eV. The PAW data and the cutoff, of 528 eV, are the defaults of the DFT code.", "The remaining notes are on the crystal's structure and ground state.", "In its magnetic order, a distortion strains the crystal by up to 2.4%, which is averaged out in the structure that is given."]}, "run_times": {"this_property": ["r²SCAN single point (6 atoms, 7×7×7 k-mesh, spin-polarised): 24 s on 4 vCPUs (Intel Xeon).", "NumPy and SciPy, dipolar sum over the spin density: 3 s on 4 vCPUs (Intel Xeon).", "r²SCAN single point with force-theorem magnetic anisotropy, continued from the converged state (6 atoms, 7×7×7 k-mesh, 14×14×14 k-mesh for the non-self-consistent bands, spin-polarised): 3.6 min on 4 vCPUs (Intel Xeon).", "Together these used 16 vCPU-minutes."]}}